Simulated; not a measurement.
{"formula": "CeAs2O6F2", "space_group": "P-3m1", "property": "band gap", "method": {"name": "HSE06, without phonons or spin–orbit coupling, but for the values that name the coupling", "program": "dft", "known_error": "In our three tests on gaps that end in an empty f level, HSE06 without spin–orbit coupling lay 0 to 1.1 eV above the measured optical gap."}, "caution": "The crystal's structure or ground state is in some doubt; see the notes after the results.", "structure": {"cell": {"a": 6.018, "c": 5.099}, "sites": [["Ce", "1a", 0, 0, 0], ["As", "2d", "1/3", "2/3", 0.3157], ["O", "6i", 0.1788, 0.8212, 0.2383], ["F", "2d", "1/3", "2/3", 0.6518]], "relaxed_in": "r²SCAN+rVV10", "starting_structure": "a calculated one, made by putting other elements into a structure from the Materials Project or the Crystallography Open Database and relaxing it with the learned potential PET-OMat"}, "values": {"band_gap_eV": 3.56, "gap_type": "indirect", "valence_top_at": "Γ", "conduction_bottom_at": "A", "least_direct_gap_eV": 3.6, "least_direct_gap_at": "Γ", "band_gap_with_spin_orbit_eV": 3.47}, "ground_state": {"method": "r²SCAN+rVV10", "program": "dft", "energy_above_hull_meV_per_atom": 60, "band_gap_eV": 1.96, "magnetic_order": "none"}, "notes_on_the_results": {"notes": ["The gap with spin–orbit coupling is HSE06's, less the 0.09 eV that the coupling takes from the gap in r²SCAN on this structure.", "The remaining notes are on the crystal's structure and ground state.", "The crystal's relaxation moved far from the starting structure."]}, "run_times": {"this_property": ["HSE06 single point with band energies (11 atoms, 80 k-points, bands at 4 k-points): 84 s on 16 vCPUs (Intel Xeon).", "r²SCAN single point, 2 runs (11 atoms): 14 s (252 k-points) and 15 s (80 k-points) on 4 vCPUs (Intel Xeon).", "r²SCAN single point with band energies, 2 runs (11 atoms, 80 k-points): 10 s (bands at 6 k-points) and 19 s (bands at 52 k-points) on 4 vCPUs (Intel Xeon).", "r²SCAN+SOC single point with band energies (11 atoms, 80 k-points, with a search for the band edges over many further k-points): 9 s on 16 vCPUs (Intel Xeon).", "Together these used 29 vCPU-minutes.", "Of these, the runs added for a study of the band edges with spin–orbit coupling (methods run: r²SCAN, r²SCAN+SOC) used 6.3 vCPU-minutes.", "A calculation may also rest on runs that weren't added for it."]}}